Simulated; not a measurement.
{"material": "amorphous Sc₀.₇Ta₀.₃O₁.₈ on Si", "family": "amorphous insulators on silicon, germanium and other cubic channels", "design": {"channel": "Si", "host": "Sc", "guest": "Ta", "share": 0.3, "nitrogen": 0}, "what": "one cell of amorphous Sc₀.₇Ta₀.₃O₁.₈", "formula": "Sc25Ta11O65", "method": "Quenched from the melt with the learned potential PET-MAD, which also gave the vibrations, and relaxed with its cell in r²SCAN (our DFT code). The gap with vibrations is from one snapshot, so its difference from the gap at rest is noisy. A gap is at Γ. It passes over one filled level for every 20 anions, and up to as many empty ones that are spread over fewer than ten atoms. The number of empty levels that are passed over is 0 in r²SCAN, 1 in HSE06, and in dielectric-dependent PBE0 1 at rest and 2 in the snapshot. So those four gaps may not all end on the same level. With no empty level passed over in each, and the same filled ones, the gaps would be 4.24, 5.34, 6.05 and 5.68 eV. Our DFT code is version 0.2.0, and VASP is version 6.6.1, in our patched build r10. PET-MAD gives forces in two ways, as the gradient of its energy and by a quicker direct prediction, which needn't agree with it. This cell was quenched with the gradient, and the glasses in the method's own check against measurements with the direct forces. The optical permittivity is from r²SCAN in VASP.", "check_against_measurements": {"summary": "This method failed its check, against internal photoemission from one group on 12 channels and photoemission from seven groups on silicon. Between channels, a change in the insulator's conduction edge over the channel's valence edge was 0.68 eV off (root mean square), where 0.5 was allowed and predicting no change gives 0.70. A change of insulator was 0.69 eV off for electrons, against 0.64, and 0.87 for holes, against 0.92. Without silica, both were about twice as far off as predicting no change. Against internal photoemission, the conduction edges of insulators other than silica lay 0.5 eV too low on silicon, on average, and 0.5 eV too high on germanium. Barriers for holes were 0.7 eV too high on average, and Al₂O₃'s and HfO₂'s on silicon 0.9 to 2.3 eV too high. Nine of the alloy channels weren't compared, SiGe among them. The channel's gap, which the barrier for electrons subtracts, is unchecked, as are the density, the permittivity and the bonds.", "properties": {}}, "caveats": ["By our own rule, a cell is partly crystallised if its cations' strongest Bragg peak is over half a perfect crystal's. Glassy ones have 0.15 to 0.4 of it, and some lie between.", "The hybrid's gaps of these glasses can miss those of real films by about 2 eV either way. Silica's is 9.9 eV against a measured 8.9 (Afanas'ev and Stesmans, 2000)."], "quench_ps": 13.8, "partly_crystallised": false, "density_g_cm3": 5.15, "optical_permittivity_zz": 4.102, "gap_ev": {"r2scan": 4.236, "hse06": 5.474, "dielectric_dependent_pbe0": 6.184, "dielectric_dependent_pbe0_with_vibrations": 6.054}, "cations": {"Sc": {"anions_around": 5.92, "median_bond_angstrom": 2.114}, "Ta": {"anions_around": 5.545, "median_bond_angstrom": 1.95}}, "largest_force_left_ev_angstrom": 0.05, "structure_from_learned_potential": {"lattice_angstrom": [[11.039, 0.0, 0.0], [0.0, 11.039, 0.0], [0.0, 0.0, 11.039]], "sites_fractional": [["O", 0.9671, 0.0166, 0.133], ["Sc", 0.4065, 0.5245, 0.2776], ["Sc", 0.9086, 0.2512, 0.4118], ["O", 0.3514, 0.8455, 0.4086], ["Sc", 0.4824, 0.0934, 0.3259], ["O", 0.1512, 0.9091, 0.3354], ["O", 0.1705, 0.9403, 0.8215], ["Sc", 0.9297, 0.6203, 0.5942], ["O", 0.7784, 0.6574, 0.4864], ["O", 0.6415, 0.2028, 0.3277], ["Sc", 0.818, 0.3274, 0.6837], ["O", 0.0247, 0.4114, 0.1056], ["O", 0.5534, 0.445, 0.3327], ["O", 0.5525, 0.4341, 0.5855], ["Ta", 0.2507, 0.9626, 0.4879], ["Sc", 0.3944, 0.3378, 0.6309], ["O", 0.3821, 0.4475, 0.111], ["O", 0.1019, 0.9937, 0.5789], ["Sc", 0.03, 0.2204, 0.1472], ["O", 0.6703, 0.1334, 0.9727], ["O", 0.4938, 0.3518, 0.9208], ["Sc", 0.3772, 0.5049, 0.9141], ["O", 0.1448, 0.7116, 0.7792], ["O", 0.1989, 0.2267, 0.7337], ["O", 0.5343, 0.6109, 0.9206], ["O", 0.3847, 0.7323, 0.7666], ["O", 0.0575, 0.1651, 0.3246], ["O", 0.7164, 0.009, 0.1558], ["O", 0.7366, 0.9613, 0.6172], ["O", 0.9994, 0.186, 0.9674], ["Sc", 0.5553, 0.0475, 0.6237], ["Ta", 0.0898, 0.8532, 0.6909], ["Ta", 0.59, 0.2181, 0.8481], ["O", 0.6669, 0.72, 0.7427], ["O", 0.677, 0.1776, 0.7009], ["O", 0.6889, 0.8003, 0.3223], ["O", 0.9119, 0.926, 0.9129], ["Ta", 0.8445, 0.7101, 0.3341], ["O", 0.9532, 0.2443, 0.587], ["Sc", 0.2535, 0.804, 0.229], ["O", 0.6844, 0.8558, 0.9646], ["O", 0.5379, 0.6988, 0.4889], ["O", 0.4934, 0.1669, 0.1534], ["O", 0.3041, 0.0974, 0.389], ["Ta", 0.8539, 0.4465, 0.1296], ["Sc", 0.3161, 0.0837, 0.7957], ["O", 0.3555, 0.9981, 0.6222], ["Ta", 0.5142, 0.8026, 0.358], ["Sc", 0.6578, 0.4787, 0.9485], ["Sc", 0.1979, 0.4878, 0.1138], ["O", 0.2574, 0.3204, 0.5202], ["Sc", 0.648, 0.5988, 0.6008], ["Ta", 0.1149, 0.2775, 0.8758], ["O", 0.9283, 0.793, 0.6793], ["Sc", 0.69, 0.2024, 0.1527], ["O", 0.9064, 0.856, 0.3998], ["O", 0.445, 0.1103, 0.9323], ["Sc", 0.2106, 0.2584, 0.3523], ["Ta", 0.6061, 0.3313, 0.4434], ["O", 0.7107, 0.3504, 0.8377], ["O", 0.1941, 0.7914, 0.5709], ["O", 0.4919, 0.2139, 0.4984], ["O", 0.8318, 0.5498, 0.2578], ["Ta", 0.8196, 0.9089, 0.0641], ["Sc", 0.7509, 0.951, 0.4431], ["O", 0.2266, 0.3813, 0.951], ["O", 0.4328, 0.7001, 0.2434], ["Sc", 0.7683, 0.8759, 0.7666], ["O", 0.8507, 0.0832, 0.392], ["Sc", 0.0982, 0.3441, 0.6093], ["Sc", 0.9946, 0.9931, 0.315], ["O", 0.6908, 0.3811, 0.0993], ["Sc", 0.0819, 0.0015, 0.981], ["Sc", 0.2546, 0.78, 0.9219], ["Sc", 0.3617, 0.2479, 0.0496], ["O", 0.2437, 0.4342, 0.2955], ["O", 0.9955, 0.6406, 0.4105], ["O", 0.0047, 0.3648, 0.7801], ["O", 0.1844, 0.8706, 0.0666], ["Sc", 0.2643, 0.6285, 0.6496], ["O", 0.1741, 0.638, 0.2478], ["O", 0.101, 0.5368, 0.59], ["Ta", 0.1441, 0.5418, 0.402], ["O", 0.3336, 0.4804, 0.7338], ["O", 0.2178, 0.1341, 0.9467], ["O", 0.4755, 0.937, 0.2223], ["O", 0.7677, 0.3458, 0.4923], ["Sc", 0.5347, 0.9951, 0.0534], ["O", 0.8622, 0.2764, 0.2086], ["O", 0.0544, 0.3865, 0.4128], ["O", 0.4302, 0.8523, 0.9716], ["O", 0.4522, 0.1921, 0.728], ["O", 0.2578, 0.62, 0.9967], ["O", 0.5617, 0.9701, 0.4459], ["O", 0.2146, 0.2437, 0.1639], ["Ta", 0.5259, 0.7772, 0.8465], ["O", 0.8117, 0.5112, 0.6653], ["O", 0.8236, 0.5393, 0.9946], ["O", 0.2966, 0.584, 0.4674], ["O", 0.5637, 0.9335, 0.7726], ["O", 0.8683, 0.7808, 0.1623]]}, "structure_after_r2scan": {"lattice_angstrom": [[10.984, -0.15, -0.135], [-0.15, 10.958, 0.081], [-0.135, 0.081, 11.134]], "sites_fractional": [["O", 0.9651, 0.0197, 0.1318], ["Sc", 0.4247, 0.5181, 0.2558], ["Sc", 0.9103, 0.2513, 0.4088], ["O", 0.3488, 0.8434, 0.411], ["Sc", 0.4814, 0.0929, 0.326], ["O", 0.15, 0.9093, 0.3315], ["O", 0.1654, 0.9427, 0.8207], ["Sc", 0.9338, 0.6193, 0.597], ["O", 0.7787, 0.6546, 0.4894], ["O", 0.642, 0.2058, 0.3281], ["Sc", 0.824, 0.3262, 0.6855], ["O", 0.0221, 0.4144, 0.1035], ["O", 0.5651, 0.4477, 0.3336], ["O", 0.5585, 0.4316, 0.5854], ["Ta", 0.2494, 0.9611, 0.4855], ["Sc", 0.3987, 0.3377, 0.631], ["O", 0.3885, 0.4384, 0.1006], ["O", 0.1017, 0.9966, 0.5717], ["Sc", 0.0253, 0.2215, 0.1442], ["O", 0.6723, 0.1352, 0.9761], ["O", 0.4968, 0.3545, 0.9104], ["Sc", 0.3774, 0.5059, 0.9096], ["O", 0.1374, 0.7118, 0.7764], ["O", 0.2014, 0.2229, 0.7341], ["O", 0.5355, 0.6126, 0.931], ["O", 0.3804, 0.7238, 0.7764], ["O", 0.0576, 0.1663, 0.3204], ["O", 0.7111, 0.0089, 0.1586], ["O", 0.7355, 0.9629, 0.6184], ["O", 0.0007, 0.1836, 0.9644], ["Sc", 0.5559, 0.0474, 0.6234], ["Ta", 0.0867, 0.8574, 0.6879], ["Ta", 0.5933, 0.2187, 0.8485], ["O", 0.6636, 0.7167, 0.7508], ["O", 0.681, 0.1767, 0.7055], ["O", 0.685, 0.7969, 0.3268], ["O", 0.9033, 0.9266, 0.9163], ["Ta", 0.8427, 0.7091, 0.3388], ["O", 0.9557, 0.2427, 0.5824], ["Sc", 0.2531, 0.8065, 0.2282], ["O", 0.6745, 0.8533, 0.9723], ["O", 0.5368, 0.6994, 0.4973], ["O", 0.4914, 0.1667, 0.153], ["O", 0.3044, 0.0983, 0.3861], ["Ta", 0.8534, 0.4523, 0.1299], ["Sc", 0.3169, 0.0814, 0.7962], ["O", 0.3555, 0.9966, 0.6211], ["Ta", 0.5112, 0.8008, 0.3656], ["Sc", 0.6635, 0.4836, 0.9403], ["Sc", 0.1987, 0.4809, 0.1139], ["O", 0.2616, 0.3167, 0.5189], ["Sc", 0.6506, 0.599, 0.6065], ["Ta", 0.1166, 0.2735, 0.8717], ["O", 0.9236, 0.7962, 0.6781], ["Sc", 0.6884, 0.2045, 0.1543], ["O", 0.9069, 0.8556, 0.4063], ["O", 0.4465, 0.1112, 0.9315], ["Sc", 0.2136, 0.263, 0.3495], ["Ta", 0.6113, 0.3309, 0.4455], ["O", 0.7175, 0.3517, 0.8381], ["O", 0.1892, 0.7934, 0.5723], ["O", 0.4969, 0.2097, 0.4998], ["O", 0.8311, 0.55, 0.2596], ["Ta", 0.8133, 0.9121, 0.0675], ["Sc", 0.7525, 0.9481, 0.4465], ["O", 0.2249, 0.3827, 0.947], ["O", 0.4309, 0.6984, 0.2471], ["Sc", 0.7672, 0.8757, 0.767], ["O", 0.8501, 0.0818, 0.3875], ["Sc", 0.1043, 0.3412, 0.6064], ["Sc", 0.9927, 0.9922, 0.3136], ["O", 0.691, 0.3839, 0.0929], ["Sc", 0.079, 0.9988, 0.9814], ["Sc", 0.2486, 0.7758, 0.9219], ["Sc", 0.3614, 0.2471, 0.0468], ["O", 0.2601, 0.4428, 0.2966], ["O", 0.9969, 0.6423, 0.4124], ["O", 0.0061, 0.3597, 0.7747], ["O", 0.1811, 0.8679, 0.0642], ["Sc", 0.2573, 0.6281, 0.6527], ["O", 0.1664, 0.6388, 0.2437], ["O", 0.0971, 0.5307, 0.5901], ["Ta", 0.1467, 0.5469, 0.3978], ["O", 0.3321, 0.4764, 0.7306], ["O", 0.2199, 0.1326, 0.9474], ["O", 0.4642, 0.9363, 0.2235], ["O", 0.7738, 0.3459, 0.4941], ["Sc", 0.5288, 0.9936, 0.0584], ["O", 0.861, 0.2785, 0.207], ["O", 0.0625, 0.3858, 0.4048], ["O", 0.4245, 0.8546, 0.9698], ["O", 0.4554, 0.1888, 0.7264], ["O", 0.2598, 0.616, 0.9986], ["O", 0.563, 0.9686, 0.4448], ["O", 0.2117, 0.2566, 0.1599], ["Ta", 0.5251, 0.7777, 0.8542], ["O", 0.8132, 0.5114, 0.67], ["O", 0.8255, 0.5509, 0.9973], ["O", 0.2892, 0.5939, 0.4771], ["O", 0.5653, 0.9314, 0.7727], ["O", 0.8626, 0.7861, 0.1696]]}, "run_times": ["r²SCAN and HSE06 on the channel's crystal in our DFT code (8 atoms): 26 s on 16 vCPUs (Intel Xeon).", "melt and quench of the insulator on the channel with PET-MAD, 10 runs (216 atoms): 497 to 1,253 s each on 16 vCPUs (AMD EPYC, Intel Xeon).", "r²SCAN relaxation of the stack in our DFT code, 10 runs (216 atoms): 117 to 337 s each on 16 vCPUs (AMD EPYC, Intel Xeon).", "melt, quench and vibrations of the glass with PET-MAD, on its energy's gradient, 6 runs (101 atoms): 2,074 to 4,147 s each on 4 vCPUs (AMD EPYC, Intel Xeon).", "r²SCAN relaxation of the glass in our DFT code, 6 runs (101 atoms): 94 to 282 s each on 16 vCPUs (AMD EPYC, Intel Xeon).", "levels of the glass in our DFT code, once with HSE06 and twice with dielectric-dependent PBE0, 6 runs (101 atoms): 212 to 426 s each on 16 vCPUs (AMD EPYC, Intel Xeon)."]}